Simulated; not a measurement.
{"formula": "Ba3MgGa4", "space_group": "Pmmn", "property": "relaxed structure and formation energy", "method": {"name": "r²SCAN", "program": "dft", "known_error": "On alloys and other crystals with few anions or none in our tests, it missed measured formation enthalpies by 0.05 eV per atom and volumes by 1.5% on average. Its competing phases and elements may have used any of our builds. Put on one zero, their energies agreed within 0.13 meV per atom in nine of ten, but about one magnetic run in fifty ended in another state."}, "notes": ["The hull is built from a list of measured and predicted phases of these elements, in the same method. Most of those were relaxed by a learned potential and then loosely by DFT, which in a few left the potential's cell as it was.", "The states at the Fermi level are averaged over about 0.1 eV.", "A label such as Ba1 counts that element's sites, in the structure's order.", "The formation energy is relative to bcc Ba, hcp Mg and α-Ga.", "Our list of phases has no other structure of this formula, so none was compared."], "values": {"formation_energy_eV_per_atom": -0.388, "energy_above_hull_meV_per_atom": 91, "cohesive_energy_eV_per_atom": 2.79, "band_gap_eV": 0.0, "states_at_fermi_level_per_eV_per_atom": 0.37, "unenhanced_sommerfeld_coefficient_mJ_per_K2_per_mol_of_atoms": 0.88, "density_g_per_cm3": 4.77, "volume_Å3_per_atom": 31.11, "magnetic_order": "none", "dimensions_of_bonding": 3, "is_polar": false, "nearest_neighbours_Å": {"Ga–Ga": 2.68, "Mg–Ga": 2.7, "Ba–Mg": 3.29}, "neighbours": {"Ba1": "2 Mg at 3.29 Å, 8 Ga (2 at 3.42, 2 at 3.43 and 4 at 3.76 Å) and 2 Ba at 3.83 Å", "Ba2": "1 Mg at 3.37 Å, 6 Ga at 3.50 to 3.68 Å and 3 Ba (1 at 3.83 and 2 at 3.91 Å)", "Mg": "4 Ga (2 at 2.70 and 2 at 2.88 Å) and 4 Ba (2 at 3.29 and 2 at 3.37 Å)", "Ga1": "3 Ga (2 at 2.68 and 1 at 2.77 Å), 1 Mg at 2.88 Å and 6 Ba at 3.63 to 3.76 Å", "Ga2": "3 Ga (2 at 2.68 and 1 at 2.91 Å), 1 Mg at 2.70 Å and 4 Ba (1 at 3.42, 1 at 3.43 and 2 at 3.50 Å) [1 more Ga at 3.37 Å]"}, "lowest_mixture_of_other_formulas": [{"formula": "BaMgGa", "space_group": "P4/nmm", "share_of_atoms": 0.375, "formation_energy_eV_per_atom": -0.372, "structure_is_from": "OQMD"}, {"formula": "Ba5Ga6", "space_group": "P6_3/mcm", "share_of_atoms": 0.344, "formation_energy_eV_per_atom": -0.515, "structure_is_from": "the Materials Project"}, {"formula": "BaGa2", "space_group": "P6/mmm", "share_of_atoms": 0.281, "formation_energy_eV_per_atom": -0.577, "structure_is_from": "the Materials Project"}], "energy_above_that_mixture_meV_per_atom": 91}, "structure": {"origin_choice": 2, "cell": {"a": 6.278, "b": 12.783, "c": 6.202}, "sites": [["Ba", "2a", 0.25, 0.25, 0.0562], ["Ba", "4e", 0.25, 0.0094, 0.6876], ["Mg", "2b", 0.25, 0.75, 0.7858], ["Ga", "4e", 0.25, 0.6418, 0.1923], ["Ga", "4f", 0.0182, 0.25, 0.5553]], "relaxed_in": "r²SCAN", "before_relaxation": {"source": "a calculated one from the Alexandria database", "space_group": "Pmmn", "origin_choice": 2, "cell": {"a": 6.369, "b": 12.923, "c": 6.203}, "sites": [["Ba", "2a", 0.25, 0.25, 0.0724], ["Ba", "4e", 0.25, 0.0107, 0.6917], ["Mg", "2b", 0.25, 0.75, 0.7716], ["Ga", "4e", 0.25, 0.6387, 0.183], ["Ga", "4f", 0.0219, 0.25, 0.5703]]}}, "notes_on_the_results": {"notes": ["DFT reaches this structure both by itself and after a learned potential has taken the relaxation's first steps. No distortion of lower symmetry was looked for, except any that an order of spins or orbitals brings, so the crystal may be unstable against one.", "No moments survive from a start with parallel spins."]}, "run_times": {"relaxation_and_ground_state": ["The learned potential PET-MAD, first guess at the structure, which DFT may not use (16 atoms): 19 s on 4 vCPUs (AMD EPYC).", "r²SCAN single point, 3 runs (16 atoms): from 20 s (64 k-points, light settings) to 42 s (18 k-points, spin-polarised) on 4 vCPUs (Intel Xeon), summing to 98 s.", "r²SCAN single point, 2 runs (16 atoms): 15 s (64 k-points, spin-polarised, light settings) and 23 s (180 k-points) on 16 vCPUs (Intel Xeon).", "r²SCAN relaxation, 2 runs (16 atoms): 6 s (36 k-points, 5 steps) and 12 s (72 k-points, 8 steps) on 16 vCPUs (AMD EPYC).", "r²SCAN single point with band energies (16 atoms, 100 k-points, bands at 110 k-points): 14 s on 16 vCPUs (AMD EPYC).", "Together these used 26 vCPU-minutes."]}}